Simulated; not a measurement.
{"formula": "HfVO4", "space_group": "C2/m", "property": "orbital make-up of the electronic states", "method": {"name": "r²SCAN+U (U = 1 eV on V), with Löwdin's projections of the states", "program": "our DFT code", "known_error": "In our tests on eleven compounds of Cr to Ni, VASP's U, which acts on other orbitals than our DFT code's, gave the d states 1 to 9 points more of the valence edge, in one made the lowest empty state another band's, and moved the d states' centre up by up to 0.4 eV and the anion's p down by up to 0.6 in the five where those were compared, while another choice of orbitals often changes a share by 10 to 60% of itself."}, "notes": ["Our DFT code projects the states on free atoms' orbitals, made orthogonal by Löwdin's method, and our own script averages over energy, so counts and shares are approximate.", "A shell's centre is the mean energy of the middle 80% of its filled states, over all its element's atoms, and its marks are the means around their 10% and 90% points. Its count includes its share of the bonds, so a formally empty shell has one too.", "What a shell has below the lowest energy that is counted, as in the 2s bands of N, O and F, is left out, so its count can be short.", "Energies are from the valence-band top, and states are counted down to −12 eV. A shell may have gaps between its marks, so its centre is a mean and needn't be a level. Weight in a distant band can pull a mark far out, and the centre too.", "The U lowers the filled states of the shell that it acts on and raises the empty ones, so these figures depend on its size.", "The shares of the highest filled and the lowest empty state are means over any states that are degenerate with them. Those within 0.3 eV can differ, since a flatter band nearby can outweigh that state.", "The rest of the states lies in shells that aren't named, such as most elements' outer s, or in no orbital, as between the atoms. Most metals' empty p shells aren't projected on, so their neighbours' counts and shares take in part of that weight.", "These states are calculated without spin–orbit coupling, which would split Hf 5d.", "The remaining notes are on the crystal's structure and ground state.", "r²SCAN+U can choose the wrong magnetic order, or give one to a crystal that really has none.", "A U can give moments to a compound with one d electron that really has none, as it does the metal SrVO₃, and VO₂, whose ions really pair."], "caution": "The crystal's structure or ground state is in some doubt; see the notes after the results.", "structure": {"cell": {"a": 12.718, "b": 3.86, "c": 6.651, "beta": 107.38}, "sites": [["Hf", "4i", 0.1049, 0, 0.2097], ["V", "4i", 0.1952, 0, 0.7932], ["O", "4i", 0.0605, 0, 0.8788], ["O", "4i", 0.1287, 0, 0.5346], ["O", "4i", 0.265, 0, 0.1407], ["O", "4i", 0.3465, 0, 0.7681]], "relaxed_in": "r²SCAN+U (U = 1 eV on V)", "starting_structure": "a calculated one from the Alexandria database"}, "values": {"filled_shells": {"Hf 5d": {"electrons_per_atom": 1.7, "centre_eV": -4.81, "lower_mark_eV": -6.0, "upper_mark_eV": -2.9}, "V 3d": {"electrons_per_atom": 2.9, "centre_eV": -3.65, "lower_mark_eV": -5.9, "upper_mark_eV": -0.2}, "O 2p": {"electrons_per_atom": 4.9, "centre_eV": -3.88, "lower_mark_eV": -5.8, "upper_mark_eV": -2.2}}, "shares_within_0.3_eV_of_the_valence_band_top_percent": {"V 3d": 69, "O 2p": 26, "Hf 5d": 2, "the rest": 2}, "shares_within_0.3_eV_of_the_conduction_band_bottom_percent": {"V 3d": 75, "O 2p": 17, "Hf 5d": 5, "the rest": 3}, "shares_of_the_highest_filled_state_percent": {"V 3d": 67, "O 2p": 28, "Hf 5d": 2, "the rest": 2}, "shares_of_the_lowest_empty_state_percent": {"V 3d": 75, "O 2p": 16, "Hf 5d": 7, "the rest": 3}, "other_spins_edge_below_the_valence_band_top_eV": 1.92, "other_spins_edge_above_the_conduction_band_bottom_eV": 0.67, "top_and_bottom_have_opposite_spins": false}, "ground_state": {"method": "r²SCAN+U", "program": "our DFT code", "energy_above_hull_meV_per_atom": 45, "magnetic_order": "ferromagnetic", "kind_of_order_is_decided_in_this_method": false}, "notes_on_the_results": {"notes": ["The remaining notes are on the crystal's structure and ground state.", "The magnetic order is undecided, since the lowest states are too close to rank with confidence.", "The gap depends on the order: in r²SCAN+U and on the same k-points, another state, with opposed spins and no net moment, has a gap that is 0.09 eV wider.", "The electrons with a U may settle in several states, and this is the lowest that a search found in this cell."]}, "run_times": {"this_property": ["Our DFT code, r²SCAN+U single point with density of states (12 atoms, 196 k-points, 2,025-point k-mesh for the density of states, spin-polarised): 53 s on 16 vCPUs (AMD EPYC)."]}}